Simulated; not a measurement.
{"formula": "TaPd2Cu2", "space_group": "C2/m", "property": "optical response and colour of a metal", "method": {"name": "r²SCAN", "program": "dft", "known_error": "In our tests on 21 metals, its reflectance near 633 nm missed the measured one by 4 percentage points in the median, but by 19 to 28 in copper, TiN and AuAl₂, and in an earlier test by 38 in VN."}, "notes": ["The spectrum is that of independent particles, without local fields or spin–orbit coupling. The free electrons' damping isn't calculated, but taken as 0.1 eV. The transitions between bands are smeared by 0.1 eV, and their lifetimes, which would smooth peaks and dips, are left out.", "A reflectance is a flat surface's at normal incidence, and the colour is that of its mirror reflection in daylight. They and ε are means over polarisations. The film is free-standing and has that mean ε, and the sunlight is AM1.5G. The sphere is far smaller than the wavelength, and a value for a range is a mean over photon energy. The dip is the lowest clear local minimum from 390 to 750 nm, and its place is only rough.", "r²SCAN puts the filled d bands of Cu too high, so any transitions from them begin too low, in a true metal by some tenths of an eV.", "The lowest plasmon is taken as the first energy at which ε₁ rises through zero with an ε₂ under 2, or under 5 if that zero is sharp. The strongest peak of energy loss can lie far higher. Over 8 eV ε₁ often grazes zero, so the plasmon can be many eV wide, and another zero could have counted. Its energy hasn't been tested against measurement."], "structure": {"cell": {"a": 8.613, "b": 3.716, "c": 6.067, "beta": 133.84}, "sites": [["Ta", "2a", 0, 0, 0], ["Pd", "4i", 0.4057, 0, 0.2028], ["Cu", "4i", 0.1999, 0, 0.5917]], "relaxed_in": "r²SCAN", "starting_structure": "a calculated one from the Alexandria database"}, "values": {"unscreened_plasma_energy_of_free_electrons_eV": 3.76, "least_unscreened_plasma_energy_over_polarisations_eV": 2.55, "polarisation_of_plasmon_and_onset": "in the direction in which the crystal conducts best", "lowest_plasmon_eV": 12.81, "interband_onset_eV": null, "reflectance_percent": {"450 nm": 51, "550 nm": 54, "633 nm": 55, "650 nm": 56}, "permittivity_at_633_nm": {"ε1": 3.7, "ε2": 26}, "dip_in_reflectance": {"wavelength_nm": 410, "reflectance_percent": 51}, "interband_ε2": {"0.5 eV": 16, "0.75 eV": 17, "1 eV": 31, "1.25 eV": 31, "1.5 eV": 35, "2 eV": 25, "3 eV": 18, "5 eV": 9.4}, "colour_CIELAB": {"L*": 78, "a*": 1, "b*": 2, "C*": 3}, "sunlight_absorbed_by_an_opaque_piece_percent": 44, "daylight_through_a_10_nm_film_percent": 19, "width_of_hyperbolic_range_eV": 0.0, "absorption_of_a_small_sphere_in_water_um2_per_um3": {"400 to 700 nm": 11, "700 to 1350 nm": 3.4}, "mean_interband_ε2_from_800_to_2500_nm": 26}, "ground_state": {"method": "r²SCAN", "program": "dft", "energy_above_hull_meV_per_atom": 24, "magnetic_order": "none"}, "notes_on_the_results": {"notes": ["The free electrons' plasma energy is 3.76 eV (4.4 along b, 4.1 at 29° from c and 2.5 at 14° from a). The plasmon is given for light polarised in the direction in which the crystal conducts best. That polarisation's ε₁ first rises through zero at 0.68 eV, but with an ε₂ of 24 that is too damped to count as a plasmon. The lowest zero that is sharp, or has little loss, is the plasmon at 12.81 eV.", "Up to 8 eV, the mean ε₂ of the transitions between bands has a local peak of 35 at 1.5 eV. For light polarised in the direction in which the crystal conducts best, the ε₂ of the transitions between bands is already over 1 at 0.3 eV, the lowest energy that is looked at, so no onset is given. A clear window, in which it stays under 1 just above the plasmon, is looked for only where the plasmon lies under 5 eV.", "At 633 nm, by axis, ε is −1.2 + 31i at 61° from c, 3.6 + 25i along b and 8.8 + 21i at 17° from a. Depending on the polarisation, the reflectance runs from 50 to 61%, a contrast of 11 points.", "The absorption of a small sphere of it in water has no strong, clear peak between 0.5 and 5 eV, but rises to 57 μm² per μm³ by 5 eV. The sphere's plasmon needs ε₁ near −3.5 and a small ε₂.", "From 2.62 eV to 3.20 eV, ε₁ is negative for one polarisation and positive for another, and that is the widest of several such stretches. But to count as hyperbolic it has to be larger in size than ε₂ in both, and no such range is 0.05 eV wide. Within that stretch it comes nearest at 2.96 eV, where ε is −2.4 + 18i nearly perpendicular to the ab plane and 9.1 + 19i at 5° from a."]}, "run_times": {"this_property": ["r²SCAN single point with independent-particle optics (5 atoms, 864 k-points, 432-point k-mesh for the optics, 83 bands, k·p interpolation between the k-points): 85 s on 4 vCPUs (AMD EPYC)."]}}